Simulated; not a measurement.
{"formula": "TiV3N4", "space_group": "Pm-3m", "property": "phonon-limited electrical resistivity", "method": {"name": "An attempt at harmonic phonons and their coupling to the electrons by linear response in r²SCAN, without spin–orbit coupling", "program": "dft", "known_error": "In our tests, several metals that have been made had an imaginary phonon in PBEsol, and of the 48 that didn't, three had one in r²SCAN."}, "notes": ["The run wasn't on the structure given, but on the one to which it relaxes again in r²SCAN without moments.", "The remaining notes are on the crystal's structure and ground state.", "r²SCAN can give a metal moments that are too large, or that the real one lacks, and can choose the wrong order."], "caution": "The crystal's structure or ground state is in some doubt; see the notes after the results.", "structure": {"cell": {"a": 4.18}, "sites": [["Ti", "1a", 0, 0, 0], ["V", "3c", 0, 0.5, 0.5], ["N", "1b", 0.5, 0.5, 0.5], ["N", "3d", 0.5, 0, 0]], "relaxed_in": "r²SCAN", "starting_structure": "an ordered model of a disordered alloy, made by putting other elements into a structure from the Materials Project or the Crystallography Open Database and relaxing it with the learned potential PET-OMat"}, "values": {"resistivity_300K_microohm_cm": null}, "ground_state": {"method": "r²SCAN", "program": "dft", "energy_above_hull_meV_per_atom": 70, "magnetic_order": "antiferromagnetic"}, "notes_on_the_results": {"notes": ["No value is given. The ground state has moments, which a run in PBEsol didn't keep, and this calculation is of the crystal without them.", "In r²SCAN it has an imaginary harmonic phonon, of 25.6i meV at Γ. The crystal may distort, or be held by its atoms' own motion, or the functional may be wrong. Over the three modes of that frequency, V has 75% of the atoms' mean square displacement and N 25%. Of the mean square motion between V and its nearest neighbours (N), 5% is along the bonds and the rest across them. The run stops at the first phonon past about 2.5i meV, so any that it hadn't reached may be more strongly imaginary.", "The remaining notes are on the crystal's structure and ground state.", "In its magnetic order, a distortion strains the crystal by up to 0.5%, which is averaged out in the structure that is given."]}, "run_times": {"this_property": ["r²SCAN single point, 2 runs (8 atoms): 5 s (128 k-points) and 5 s (1,372 k-points) on 4 vCPUs (AMD EPYC).", "r²SCAN relaxation (8 atoms, 500 k-points, 5 steps): 7 s on 4 vCPUs (AMD EPYC).", "r²SCAN DFPT electron–phonon coupling with its ground state, Boltzmann resistivity and Eliashberg equations, stopped early after an imaginary phonon (8 atoms, 9×9×9 k-mesh, 3×3×3 q-mesh): 2.6 min on 16 vCPUs (AMD EPYC).", "Together these used 42 vCPU-minutes."]}}